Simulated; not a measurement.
{"formula": "Tl3Al2(PO4)3", "space_group": "Pnma", "property": "band gap", "method": {"name": "HSE06, without phonons or spin–orbit coupling, but for the values that name the coupling", "program": "dft", "known_error": "In our tests on 56 compounds of Tl, Pb or Bi, HSE06 without spin–orbit coupling missed the measured gap by 0.5 eV on average, and was usually too wide."}, "notes": ["HSE06's band edges were sought on its k-mesh, at points where the ground state's bands lie at or near their edges, and where its own levels pointed to a narrower gap. So a place that symmetry doesn't fix is usually taken from those bands, and is only rough.", "The change that spin–orbit coupling makes to the gap is from HSE06 made self-consistent with it.", "HSE06's band edges weren't searched for again with the coupling, so its gap with that may really be narrower.", "In our tests on 16 gaps under 4 eV, HSE06 with the coupling was 0.2 eV narrower than measured on average, and it can be 1 eV narrower in an ionic crystal.", "Coordinates of k are in the reciprocal axes of the conventional cell.", "The remaining notes are on the crystal's structure and ground state.", "A measured crystal that otherwise matches it is reported with a distortion to a lower symmetry, which the calculated one lacks."], "caution": "The crystal's structure or ground state is in some doubt; see the notes after the results.", "structure": {"cell": {"a": 6.124, "b": 17.843, "c": 10.421}, "sites": [["Tl", "4c", 0.2237, 0.25, 0.1427], ["Tl", "8d", 0.2319, 0.1417, 0.8415], ["Al", "8d", 0.239, 0.5827, 0.917], ["P", "4c", 0.2322, 0.25, 0.5048], ["P", "8d", 0.2485, 0.54, 0.6269], ["O", "4c", 0.0217, 0.25, 0.5837], ["O", "4c", 0.4395, 0.25, 0.5869], ["O", "8d", 0.0416, 0.5739, 0.57], ["O", "8d", 0.0685, 0.096, 0.0934], ["O", "8d", 0.2027, 0.5377, 0.0697], ["O", "8d", 0.2329, 0.5285, 0.7723], ["O", "8d", 0.2349, 0.1823, 0.4109]], "relaxed_in": "r²SCAN", "starting_structure": "a measured one from the Crystallography Open Database"}, "values": {"band_gap_eV": 4.67, "gap_type": "direct", "valence_top_at": "near k = (0.3, 0, 0)", "conduction_bottom_at": "near k = (0.3, 0, 0)", "least_direct_gap_eV": 4.67, "band_gap_with_spin_orbit_eV": 4.47, "least_direct_gap_with_spin_orbit_eV": 4.47}, "ground_state": {"method": "r²SCAN", "program": "dft", "energy_above_hull_meV_per_atom": 0, "band_gap_eV": 3.91, "band_gap_with_spin_orbit_eV": 3.7, "magnetic_order": "none"}, "notes_on_the_results": {"notes": ["The remaining notes are on the crystal's structure and ground state.", "The crystal's relaxation began in space group Pna2_1 with 80 atoms in the primitive cell, and ended within 0.03 Å of the higher symmetry of space group Pnma.", "The ground state's band edges weren't searched for again with spin–orbit coupling, so its gap with that may be too wide."]}, "run_times": {"this_property": ["HSE06 single point with band energies, 2 runs (80 atoms, 4 k-points): 91 s (bands at 3 k-points) and 2.5 min (bands at 9 k-points) on 32 vCPUs (Intel Xeon).", "HSE06+SOC single point with band energies (80 atoms, 4 k-points, bands at 3 k-points): 18 min on 32 vCPUs (Intel Xeon).", "Together these used 12 vCPU-hours."]}}